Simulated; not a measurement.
{"formula": "TaFeAs", "space_group": "Pnma", "property": "plasma frequency and Fermi velocity", "method": {"name": "r²SCAN", "program": "The DFT code and BoltzTraP2 26.3.1", "known_error": "In our tests on 28 metals, its plasma frequencies missed the measured ones by 13% in the median and were mostly too high, most of all in the magnets Fe and FeSn, at 1.7 and 2.6 times the measured."}, "notes": ["BoltzTraP2 interpolated the bands from 1314 irreducible k-points. The sums over the Fermi surface are at 300 K, without spin–orbit coupling. The plasma frequency is Drude's, unscreened. All electrons are taken to have one mean free path λ, which isn't calculated. Correlations that make electrons heavier are left out.", "These are the figures of the magnetic order that is given, and can change much with that order.", "The remaining notes are on the crystal's structure and ground state.", "A real form can lie above another if it is made at high pressure or temperature. DFT can also misrank two forms, as r²SCAN puts rutile above anatase, and hcp Co above bcc.", "r²SCAN puts the magnetic metals Cr, Fe and Co too low in energy beside many of their compounds, so one that has been made can seem unstable, most of all where that element is among its competing phases.", "r²SCAN can give a metal moments that are too large, or that the real one lacks, and can choose the wrong order."], "caution": "The crystal's structure or ground state is in some doubt; see the notes after the results.", "structure": {"cell": {"a": 6.289, "b": 3.715, "c": 7.152}, "sites": [["Ta", "4c", 0.0214, 0.25, 0.1772], ["Fe", "4c", 0.1464, 0.25, 0.565], ["As", "4c", 0.2746, 0.25, 0.8789]], "relaxed_in": "r²SCAN", "starting_structure": "a calculated one from the Materials Project"}, "values": {"plasma_frequency_eV": 1.52, "rms_fermi_velocity_1e5_m_per_s": 1.5, "resistivity_times_mean_free_path_1e-16_ohm_m2": 34.4, "lowest_plasma_frequency_eV": 1.41, "highest_plasma_frequency_eV": 1.66, "resistivity_times_mean_free_path_along_best_axis_1e-16_ohm_m2": 30.1, "resistivity_times_mean_free_path_along_worst_axis_1e-16_ohm_m2": 38.4}, "ground_state": {"method": "r²SCAN", "program": "dft", "energy_above_hull_meV_per_atom": 160, "magnetic_order": "antiferromagnetic"}, "notes_on_the_results": {"notes": ["The plasma frequency is 1.66 eV along a, 1.48 along c and 1.41 along b, with a root mean square of 1.52.", "The resistivity times λ is 30.1 × 10⁻¹⁶ Ω m² along a, 35.7 along c and 38.4 along b, with a harmonic mean of 34.4.", "The remaining notes are on the crystal's structure and ground state.", "Another structure of this formula, one from Alexandria in space group F-43m, lies 107 meV per atom below the crystal.", "In its magnetic order, a distortion shifts atoms by up to 0.01 Å, which is averaged out in the structure that is given."]}, "run_times": {"this_property": ["r²SCAN single point with band energies, 10 runs (24 atoms, 256 k-points, spin-polarised): from 79 s (bands at 75 k-points) to 4.3 min (bands at 438 k-points) on 16 vCPUs, summing to 25 min.", "BoltzTraP2, band interpolation and Boltzmann transport, 4 runs (24 atoms, 20 bands): from 3 s (75 irreducible k-points) to 8 s (1,314 irreducible k-points) on 4 vCPUs (AMD EPYC), summing to 18 s.", "Together these used 6.7 vCPU-hours."]}}